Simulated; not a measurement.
{"formula": "Ag2CdSiTe2Se2", "space_group": "Fmm2", "property": "second-order optical susceptibility", "method": {"name": "r²SCAN perturbation theory to third order, for the electrons at low frequency with the ions held, on the structure from r²SCAN+rVV10", "program": "The DFT code, with our own scripts for the figures over directions", "known_error": "The error of these figures isn't known, since our tests against measurement counted no such run."}, "notes": ["The response has local fields but no excitons, and keeps r²SCAN's own gap, which is about 0.5 eV on its k-mesh, though a mesh can miss the band edges.", "The values leave out spin–orbit coupling.", "The remaining notes are on the crystal's structure and ground state.", "r²SCAN+rVV10 puts Cu's and Ag's filled d levels too high, so such a compound's gap is typically 0.6 to 1.1 eV too narrow, and can close."], "caution": "Some of these results are doubtful; see the notes after them.", "structure": {"cell": {"a": 8.439, "b": 8.712, "c": 12.215}, "sites": [["Ag", "8b", 0.25, 0.25, 0], ["Cd", "4a", 0, 0, 0.2311], ["Si", "4a", 0, 0, 0.7289], ["Te", "8c", 0, 0.2275, 0.8553], ["Se", "8d", 0.2205, 0, 0.6175]], "relaxed_in": "r²SCAN+rVV10", "starting_structure": "a calculated one from the Open Quantum Materials Database"}, "values": {"powder_d_pm_per_V": null, "largest_d_with_pump_and_harmonic_polarised_alike_pm_per_V": null}, "ground_state": {"method": "r²SCAN+rVV10", "program": "dft", "energy_above_hull_meV_per_atom": 70, "magnetic_order": "none"}, "notes_on_the_results": {"notes": ["This run failed a check, so its figures are only in these notes, as calculated, and aren't given as values. In r²SCAN+rVV10 the least direct gap is only 0.55 eV, under our limit of 0.7 eV, below which a response of third order depends strongly on the gap, and may not be converged.", "d = χ⁽²⁾/2 in pm/V, with x, y and z along a, b and c: d₃₂ = +96.4, d₃₃ = +35.0, d₃₁ = −11.2, and symmetry gives the rest.", "Kurtz and Perry's root mean square over orientations, as for a powder, is 66.4 pm/V. With the pump and its harmonic polarised alike, d reaches 119 pm/V, at θ = 52° from z and φ = 90° from x.", "The electrons' refractive index at low frequency is 2.837 for light polarised along a, 2.939 along b and 2.885 along c. Miller's ratio, the powder's d over the cube of the mean susceptibility of 7.33, is 0.168 pm/V. The run bounds its own numerical error at 0.31 pm/V in an entry of d."]}, "run_times": {"this_property": ["r²SCAN DFPT Raman tensors and χ⁽²⁾ with their ground state (8 atoms, 4×4×4 k-mesh, 7×7×7 k-mesh for the density and further k-points of its own for the field's response): 13 min on 16 vCPUs (AMD EPYC)."]}}